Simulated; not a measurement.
{"formula": "SrFe12O19", "space_group": "P6_3/mmc", "property": "effective masses", "method": {"name": "r²SCAN+U without spin–orbit coupling or phonons, as the bare bands' conductivity masses, averaged over each edge's carriers at 300 K", "program": "The DFT code and BoltzTraP2 26.3.1"}, "notes": ["A carrier's mass is the harmonic mean over directions.", "The distance to the next band is the least at one k-point, among the states within 0.1 eV of the edge.", "A density-of-states mass is that of one band with both spins which would hold as many carriers.", "The moments are held in their order, which a real crystal may have lost at 300 K. Another order, even of nearly the same energy, can halve or double a heavy mass.", "Values are capped at 50 mₑ. A heavier mass is only rough, and the interpolation's noise can make it far too light.", "These masses can depend strongly on the U, and with the same U two codes differed by a quarter in one of our tests. Real carriers in such a crystal may hop as small polarons, which are left out.", "The remaining notes are on the crystal's structure and ground state.", "In our tests on oxides, the gap in r²SCAN with a U missed measured ones by 0.5 eV on average, and was about as often too wide as too narrow.", "r²SCAN+U can choose the wrong magnetic order, or give one to a crystal that really has none."], "caution": "Some of these results are doubtful; see the notes after them.", "values": {"electron_mass_mₑ": 4.4, "electron_masses_by_direction_mₑ": {"in the ab plane": 4.0, "along c": 5.2}, "electron_density_of_states_mass_mₑ": 3.6, "effective_density_of_conduction_states_at_300_K_per_cm3": 1.7e+20, "conduction_bottom_at": "Γ", "distance_to_the_next_conduction_band_of_its_spin_eV": 0.0, "distance_to_the_conduction_bottom_of_the_other_spin_eV": 0.33, "hole_mass_mₑ": 3.0, "hole_masses_by_direction_mₑ": {"in the ab plane": 2.0, "along c": "over 50"}, "hole_density_of_states_mass_mₑ": 3.6, "effective_density_of_valence_states_at_300_K_per_cm3": 1.7e+20, "valence_top_at": "Γ", "distance_to_the_next_valence_band_of_its_spin_eV": 0.0, "distance_to_the_valence_top_of_the_other_spin_eV": 0.3}, "structure": {"cell": {"a": 5.901, "c": 23.041}, "sites": [["Sr", "2c", "1/3", "2/3", 0.25], ["Fe", "2a", 0, 0, 0], ["Fe", "2b", 0, 0, 0.25], ["Fe", "4f", "1/3", "2/3", 0.5272], ["Fe", "4f", "1/3", "2/3", 0.6909], ["Fe", "12k", 0.1688, 0.3376, 0.1092], ["O", "4e", 0, 0, 0.1521], ["O", "4f", "1/3", "2/3", 0.0553], ["O", "6h", 0.8181, 0.6362, 0.25], ["O", "12k", 0.1569, 0.3138, 0.5526], ["O", "12k", 0.4957, 0.9914, 0.1514]], "relaxed_in": "r²SCAN+U (U = 2.5 eV on Fe)", "starting_structure": "a measured one from the Crystallography Open Database"}, "ground_state": {"method": "r²SCAN+U", "program": "dft", "energy_above_hull_meV_per_atom": 1, "magnetic_order": "ferrimagnetic"}, "notes_on_the_results": {"notes": ["Holes, whose edge lies at Γ: 2.02 mₑ in the ab plane and 64 along c, with a harmonic mean of 2.98. Their density-of-states mass, that of one band with both spins which would hold as many carriers as all their valleys do, is 3.55 mₑ. Two bands of one spin meet at the edge, to within 5 meV. The other spin's edge lies about 0.30 eV lower."], "on_the_method": {"known_error": "We have no test on magnets or on bands as narrow as its electrons', whose masses depend strongly on the functional and the U, and whose real carriers often hop as small polarons."}}, "run_times": {"this_property": ["r²SCAN+U single point with band energies, 9 runs (64 atoms, 98 k-points, spin-polarised): from 61 s (bands at 16 k-points) to 4.4 min (bands at 104 k-points) on 16 vCPUs (AMD EPYC), summing to 28 min.", "BoltzTraP2, band interpolation and Boltzmann transport (64 atoms, 46 bands, 74 irreducible k-points): 7 s on 4 vCPUs (AMD EPYC).", "Together these used 7.5 vCPU-hours."]}}